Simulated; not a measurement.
{"formula": "Ba8Bi10O27", "space_group": "R-3", "property": "surface energy and work function", "of": {"face": "(0 0 0 1)", "terminations": ["Bi, with 3 O at 0.72 Å beneath it as cut", "Bi, with Bi at 0.19 Å and 3 O at 0.91 Å beneath it as cut"]}, "method": {"name": "r²SCAN on a slab", "program": "dft"}, "notes": ["The cut parts a slightly buckled plane of atoms, and a face that ends in the whole plane can have very different values.", "The cut breaks 12.0 Ba–O (2.75 to 3.16 Å) and 9.0 Bi–O (2.15 to 2.35 Å) bonds per nm², for the two new faces together.", "The slab's two sides differ, so its energy and stress are their means, and any pair of numbers is in the order of the terminations.", "The slab is bare and stoichiometric. A learned potential (PET-OMat) chose its cut and starting positions, from which r²SCAN relaxed it, with its middle held.", "The values leave out spin–orbit coupling."], "caution": "Some of these results are doubtful; see the notes after them.", "structure": {"cell": {"a": 10.747, "c": 22.488}, "sites": [["Ba", "6c", 0, 0, 0.1622], ["Ba", "18f", 0.0035, 0.341, 0.6074], ["Bi", "3a", 0, 0, 0], ["Bi", "3b", 0, 0, 0.5], ["Bi", "6c", 0, 0, 0.3418], ["Bi", "18f", 0.0006, 0.3311, 0.4443], ["O", "9d", 0.5, 0, 0.5], ["O", "18f", 0.0126, 0.8136, 0.2928], ["O", "18f", 0.0178, 0.1701, 0.0565], ["O", "18f", 0.0266, 0.5043, 0.8423], ["O", "18f", 0.0444, 0.8784, 0.5863]], "relaxed_in": "r²SCAN", "starting_structure": "a calculated one from the Alexandria database", "slab": {"atoms": 90, "thickness_A": 15.0, "surface_cell": {"a": 10.75, "b": 10.75, "gamma": 120.0}}}, "values": {"mean_surface_energy_J_per_m2": null, "work_function_eV": null}, "ground_state": {"method": "r²SCAN", "program": "dft", "energy_above_hull_meV_per_atom": 78, "magnetic_order": "none"}, "notes_on_the_results": {"notes": ["More than 3.5 Å below the face, neighbouring atoms move 0.9 Å against each other as the slab relaxes, so it may no longer be a piece of this crystal. So its figures are unreliable, and none is given as a value.", "The remaining notes are on the crystal's structure and ground state.", "The ground state's bands, in r²SCAN, touch or overlap only slightly, and that functional can close a real gap."], "on_the_method": {"known_error": "None applies, since it gives no value."}}, "run_times": {"this_property": ["The learned potential PET-OMat, first guess at the structure, which DFT may not use (45 atoms): 15 s on 4 vCPUs (AMD EPYC).", "The learned potential PET-OMat, screening and relaxations of candidate slabs, 4 runs: from 2.4 min (at most 112 atoms, 1 face) to 16 min (at most 200 atoms, 10 faces) on 16 vCPUs (Intel Xeon), summing to 27 min.", "r²SCAN relaxation in a fixed cell, 6 runs (90 atoms, 16 k-points, cell with vacuum): from 90 s (8 steps) to 7.1 min (17 steps) on 16 vCPUs (AMD EPYC), summing to 23 min.", "r²SCAN single point, 9 runs: from 70 s to 6.6 min (both of those: 90 atoms, 36 k-points, cell with vacuum) on 16 vCPUs, summing to 33 min.", "Together these used 22 vCPU-hours.", "These runs were for 6 cuts of its faces together."]}}